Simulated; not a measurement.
{"formula": "Th2O(PO4)2", "space_group": "Cmce", "property": "point defect", "of": {"defect": "Zr on Th's site"}, "method": {"name": "HSE06 supercell at one k-point, with the atoms held where r²SCAN left them after a search in PBEsol, and corrected for its size", "program": "VASP 6.6.1, with our DFT code for the band gap and the permittivities, and pydefect 0.10.1 for the correction"}, "notes": ["Charges from +2 to −2 were calculated, in a supercell of 104 atoms whose images lie 11.7 Å apart. There, at one mean-value k-point, away from Γ, VASP relaxed 20 defect structures with PBEsol, and then, with r²SCAN, the best at each charge that the defect held. A relaxation stops, often at its first step in the second functional, once it is predicted to gain under 4 meV more in the first or 8 meV in the second, and that gain is counted. One that runs out of steps may have up to 50 meV left. The size correction (after Kumagai and Oba) uses a static permittivity of 8.7 to 9.6 by axis.", "Where Zr has a partly filled d or f shell, its levels are less sure, since its structures and spins come from semilocal functionals, and a hybrid too can misplace such a shell. Much of the conduction-band bottom lies on Th, whose 5f levels r²SCAN misplaces, so the defect's levels are less sure than usual.", "An electron that might trap itself beside it wasn't sought. Only the nearest neighbours are listed, so longer bonds may be left out.", "The remaining notes are on the crystal's structure and ground state.", "The gap in r²SCAN is typically 20 to 30% too narrow, by our tests."], "caution": "Some of these results are doubtful; see the notes after them.", "structure": {"cell": {"a": 7.219, "b": 9.266, "c": 12.915}, "sites": [["Th", "8f", 0, 0.2072, 0.0725], ["P", "8f", 0, 0.1104, 0.3595], ["O", "4a", 0, 0, 0], ["O", "8f", 0, 0.0519, 0.6236], ["O", "8f", 0, 0.1462, 0.2448], ["O", "16g", 0.167, 0.1822, 0.416]], "relaxed_in": "r²SCAN", "starting_structure": "a calculated one from the Materials Project"}, "values": {"host_band_gap_eV": 6.95, "stable_charges": null, "transition_levels": [{"charges": "+1/0", "above_valence_band_eV": null, "below_conduction_band_eV": null}, {"charges": "0/-1", "above_valence_band_eV": 5.79, "below_conduction_band_eV": 1.16}]}, "ground_state": {"method": "r²SCAN", "program": "our DFT code", "energy_above_hull_meV_per_atom": 9, "magnetic_order": "none"}, "notes_on_the_results": {"notes": ["VASP then ran HSE06 on four of the defect's structures and on the perfect cell, with the atoms held. Those are the states that were stable in r²SCAN or might become so, with any other spin that lay lowest in PBEsol but that neither of the two could hold, and the hybrid hasn't tested any other charge. The valence-band top is the perfect cell's highest level, moved by r²SCAN's step from its k-point to the true top, and the gap of 7.0 eV is HSE06's by our DFT code. These values leave out spin–orbit coupling, which narrows the ground state's gap by 0.10 eV.", "The study in r²SCAN has these doubts. A hole traps itself beside it by 1.16 eV, and in the perfect crystal by 1.14 eV, so the defect hardly binds it, and the energy and levels at a charge of +1 aren't counted. The hybrid ran only on its structures, so a level beside a charge of +1 isn't settled here either.", "As the Fermi level rises through the gap, the defect's charge seems to go from +1 to 0, then −1. (+1/0) isn't settled, and came out 0.70 eV above the valence-band top and 6.25 eV below the conduction-band bottom. (0/−1) lies 5.79 eV above the valence-band top and 1.16 eV below the conduction-band bottom.", "Counting from the valence-band top, the study from r²SCAN's energies, in the same gap, has (+1/0) at 1.16 eV; (0/−1) at 5.94 eV. That study's energy at a charge of +1 isn't plain r²SCAN's, whose self-interaction tends to spread a carrier. The trapped hole's energy is taken from its orbital, as calculated in the same structure without that carrier. Not all of that study's levels are settled.", "At a charge of 0, it has 7 O at 1.93 to 2.42 Å, where Th had 7 O at 2.14 to 2.57 Å. At a charge of −1, with one unpaired electron and 93% of the atoms' spin on one Zr, it has 6 O at 2.00 to 2.46 Å, where Th had 7 O at 2.14 to 2.57 Å (of which 1 O is now 3.20 Å away). At a charge of +1, with one unpaired electron and 84% of the atoms' spin on one O, it has 7 O at 2.04 to 2.40 Å, where Th had 7 O at 2.14 to 2.57 Å.", "With self-interaction taken out, the study in r²SCAN traps a hole 1.16 eV from the valence-band top, at a charge of +1. Methods can differ by half an eV or more on such a carrier, even on one structure.", "HSE06 often makes so wide a gap too narrow, by a few tenths of an eV or, in the widest, by over 2 eV, so levels may lie further from one edge or both than is given, and one just inside the true gap may be missed."], "on_the_method": {"known_error": "This sort of defect wasn't checked systematically, but donors' levels deeper than 0.1 eV were 0.3 eV from measured ones on average, and anion vacancies' 0.5 eV."}}, "run_times": {"this_property": ["Our DFT code, r²SCAN single point (26 atoms, 24 k-points): 16 s on 4 vCPUs (Intel Xeon).", "Our DFT code, HSE06 single point (26 atoms, 16 k-points): 49 s on 16 vCPUs (AMD EPYC).", "Our DFT code, r²SCAN single point with band energies (26 atoms, 75 k-points, bands at 4 k-points): 6 s on 16 vCPUs (AMD EPYC).", "Our DFT code, r²SCAN DFPT Γ-point phonons, permittivity and Born charges with their ground state (26 atoms, 24 k-points, further k-points of its own for the field's response): 84 s on 16 vCPUs (Intel Xeon).", "pydefect, finite-size charge corrections, 30 runs: 1 to 5 s each on 4 vCPUs, summing to 69 s.", "Its runs, timed or not, include those on the perfect crystal, and the semilocal search for the defect's structures."]}}